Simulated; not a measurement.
{"formula": "C12H14O4S", "space_group": "P2_1", "property": "Bader charges", "method": {"name": "r²SCAN+rVV10, with Bader's analysis of the density", "program": "our DFT code", "known_error": "In our tests on over 100 crystals, our DFT code's and VASP's mean charges of an element differed by 0.01 e in the median, and by about 0.3 e at most, in perchlorates, where our DFT code's match a calculation with all the electrons."}, "notes": ["Sites are numbered by element in the order of the structure's list, and are given only where an element's atoms differ by 0.05 e or more.", "A Bader charge is not an oxidation state: in a salt it's usually smaller, and in an alloy it also counts how the atoms share the space.", "Our own script averages the atoms' charges, and gives any maximum of the density on a bond between two like atoms of a non-metal or metalloid to those atoms.", "The remaining notes are on the crystal's structure and ground state.", "In a crystal of molecules, the gap in r²SCAN+rVV10 was typically 35 to 45% narrower than by G₀W₀ in our tests."], "values": {"mean_charges_e": {"C": 0.18, "H": 0.1, "O": -1.22, "S": 1.32}, "charges_of_unlike_sites_e": {"C1": 1.66, "C2": -0.03, "C3": 0.4, "C4": -0.02, "C5": -0.01, "C6": -0.04, "C7": -0.03, "C8": -0.1, "C9": -0.23, "C10": 0.56, "C11": -0.03, "C12": -0.03, "H1": 0.06, "H2": 0.03, "H3": 0.09, "H4": 0.07, "H5": 0.06, "H6": 0.04, "H7": 0.08, "H8": 0.04, "H9": 0.04, "H10": 0.07, "H11": 0.06, "H12": 0.08, "H13": 0.64, "H14": 0.08, "O1": -1.24, "O2": -1.12, "O3": -1.19, "O4": -1.34}, "mean_basin_volumes_Å3": {"C": 9.5, "H": 6.2, "O": 15.8, "S": 16.6}}, "structure": {"cell": {"a": 9.568, "b": 5.462, "c": 10.995, "beta": 92.12}, "sites": [["C", "2a", 0.1184, 0, 0.3747], ["C", "2a", 0.1393, 0.2074, 0.9596], ["C", "2a", 0.1818, 0.0632, 0.5768], ["C", "2a", 0.192, 0.0896, 0.0634], ["C", "2a", 0.1915, 0.8966, 0.6853], ["C", "2a", 0.2021, 0.4205, 0.9187], ["C", "2a", 0.221, 0.4207, 0.3608], ["C", "2a", 0.2525, 0.1501, 0.3775], ["C", "2a", 0.3051, 0.1928, 0.128], ["C", "2a", 0.3153, 0.089, 0.5045], ["C", "2a", 0.3179, 0.5173, 0.982], ["C", "2a", 0.3696, 0.4047, 0.0879], ["H", "2a", 0.0499, 0.1308, 0.9095], ["H", "2a", 0.0907, 0.8872, 0.7281], ["H", "2a", 0.1446, 0.9226, 0.0948], ["H", "2a", 0.1417, 0.2429, 0.6017], ["H", "2a", 0.167, 0.4915, 0.4391], ["H", "2a", 0.155, 0.4531, 0.2795], ["H", "2a", 0.1604, 0.5085, 0.837], ["H", "2a", 0.2229, 0.7129, 0.6589], ["H", "2a", 0.2687, 0.9669, 0.752], ["H", "2a", 0.3184, 0.5226, 0.3539], ["H", "2a", 0.368, 0.6812, 0.9491], ["H", "2a", 0.3823, 0.236, 0.5414], ["H", "2a", 0.4263, 0.8131, 0.5748], ["H", "2a", 0.4588, 0.4786, 0.1393], ["O", "2a", 0.0503, 0.927, 0.2875], ["O", "2a", 0.0799, 0.958, 0.4886], ["O", "2a", 0.3872, 0.8656, 0.4951], ["O", "2a", 0.4905, 0.6795, 0.7073], ["S", "2a", 0.3771, 0.0417, 0.2611]], "relaxed_in": "r²SCAN+rVV10", "starting_structure": "a measured one from the Crystallography Open Database"}, "ground_state": {"method": "r²SCAN+rVV10", "program": "our DFT code", "energy_above_hull_meV_per_atom": 202, "magnetic_order": "none"}, "notes_on_the_results": {"notes": ["The basins leave out 2% of the cell, where the density is under 0.001 electrons per bohr³.", "The remaining notes are on the crystal's structure and ground state.", "Its volume ends 6% smaller than in the measured structure from which it began. The calculation leaves out thermal and zero-point expansion."]}, "run_times": {"this_property": ["Our DFT code, r²SCAN+rVV10 single point with Bader charges (62 atoms, 72 k-points): 41 s on 16 vCPUs (AMD EPYC)."]}}